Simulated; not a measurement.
{"formula": "C12H22O4", "space_group": "P-1", "property": "band gap", "method": {"name": "HSE06, without phonons or spin–orbit coupling, but for the values that name the coupling", "program": "dft", "known_error": "In our tests on crystals of molecules or rare-gas atoms, HSE06's gap was 2 to 4.6 eV narrower than our G₀W₀'s and 3.8 narrower than one measured band gap, though 0.3 above one edge of absorption."}, "values": {"band_gap_eV": 6.86, "gap_type": "direct", "valence_top_at": "Γ", "conduction_bottom_at": "Γ", "least_direct_gap_eV": 6.86, "band_gap_with_spin_orbit_eV": 6.86}, "structure": {"cell": {"a": 7.984, "b": 9.381, "c": 9.328, "alpha": 68.2, "beta": 68.79, "gamma": 67.62}, "sites": [["C", "2i", -0.0047, 0.3184, 0.4674], ["C", "2i", 0.0699, 0.8261, 0.723], ["C", "2i", 0.1422, 0.2619, 0.3273], ["C", "2i", 0.1829, 0.5298, 0.128], ["C", "2i", 0.2085, 0.1052, 0.8569], ["C", "2i", 0.2758, 0.3706, 0.2295], ["C", "2i", 0.3111, 0.933, 0.9315], ["C", "2i", 0.3428, 0.2089, 0.7679], ["C", "2i", 0.3954, 0.0349, 0.2769], ["C", "2i", 0.4468, 0.4948, 0.2883], ["C", "2i", 0.4703, 0.8636, 0.8048], ["C", "2i", 0.4929, 0.865, 0.3556], ["H", "2i", -0.0214, 0.0569, 0.3576], ["H", "2i", 0.0632, 0.3288, 0.5437], ["H", "2i", 0.0837, 0.7688, 0.4631], ["H", "2i", 0.0896, 0.8426, 0.8248], ["H", "2i", 0.1014, 0.5657, 0.573], ["H", "2i", 0.0725, 0.6019, 0.2042], ["H", "2i", 0.0984, 0.1565, 0.9498], ["H", "2i", 0.205, 0.7607, 0.6594], ["H", "2i", 0.1226, 0.5114, 0.051], ["H", "2i", 0.1404, 0.1052, 0.7737], ["H", "2i", 0.2153, 0.8584, 0.992], ["H", "2i", 0.2685, 0.3292, 0.7084], ["H", "2i", 0.2878, 0.5933, 0.0543], ["H", "2i", 0.3698, 0.9301, 0.0223], ["H", "2i", 0.3365, 0.0365, 0.1864], ["H", "2i", 0.3935, 0.2234, 0.855], ["H", "2i", 0.3625, 0.6201, 0.2601], ["H", "2i", 0.3923, 0.7947, 0.4126], ["H", "2i", 0.4158, 0.8597, 0.7141], ["H", "2i", 0.4411, 0.5268, 0.818], ["H", "2i", 0.4556, 0.1351, 0.5504], ["H", "2i", 0.508, 0.4732, 0.3844], ["O", "2i", 0.063, 0.2621, 0.2138], ["O", "2i", 0.2452, 0.1042, 0.3947], ["O", "2i", 0.3351, 0.3882, 0.3463], ["O", "2i", 0.4318, 0.2956, 0.1212]], "relaxed_in": "r²SCAN+rVV10", "starting_structure": "a measured one from the Crystallography Open Database"}, "ground_state": {"method": "r²SCAN+rVV10", "program": "dft", "energy_above_hull_meV_per_atom": 148, "band_gap_eV": 5.68, "magnetic_order": "none"}, "notes_on_the_results": {"notes": ["Spin–orbit coupling doesn't change the gap in r²SCAN on this structure, and so is taken not to change HSE06's.", "The remaining notes are on the crystal's structure and ground state.", "Its volume ends 7% smaller than in the measured structure from which it began. The calculation leaves out thermal and zero-point expansion."]}, "run_times": {"this_property": ["HSE06 single point with band energies (76 atoms, 12 k-points, bands at 6 k-points): 45 s on 16 vCPUs (Intel Xeon).", "r²SCAN single point, 2 runs (76 atoms): 17 s (3×3×3 k-mesh) and 38 s (80 k-points) on 16 vCPUs (Intel Xeon).", "r²SCAN single point with band energies, 2 runs (76 atoms, 3×3×3 k-mesh): 13 s (bands at 8 k-points) and 34 s (bands at 93 k-points) on 16 vCPUs.", "r²SCAN+SOC single point with band energies (76 atoms, 3×3×3 k-mesh, with a search for the band edges over many further k-points): 36 s on 16 vCPUs (Intel Xeon).", "Together these used 49 vCPU-minutes.", "Of these, the runs added for a study of the band edges with spin–orbit coupling (methods run: r²SCAN, r²SCAN+SOC) used 37 vCPU-minutes.", "A calculation may also rest on runs that weren't added for it."]}}